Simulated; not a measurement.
{"property": "XPS core-level shifts at a defect", "host": "4H-SiC", "formula": "SiC", "space_group": "P6_3mc", "defect": "Sc on a site of Si next to an interstitial C", "symbol": "Sc_Si–C_i(+1)", "charge": 1, "series": ["Core-level shifts of Sc in 4H-SiC", "Core-level shifts of the host's atoms around a guest on a site of Si next to an interstitial C in 4H-SiC"], "method": "Every value is calculated by DFT, and not measured, in the plane-wave PAW program VASP 6.6.1. The cell has 160 sites, on a lattice from r²SCAN in our DFT code, with one mean-value k-point, a cutoff of 410 eV and the PAW files C, Sc_sv and Si_GW. The start is the lowest state of this charge in an earlier search of many sites, shapes and spins, in r²SCAN and HSE06. Its relaxation is in the meta-GGA r²SCAN, as a closed shell. That state's bonds, charges and core levels are used to choose at most three atoms, within 5.5 Å of the defect. On that structure, r²SCAN, the screened hybrid HSE06 and the GGA PBEsol give each one's binding energy as the difference of two total energies (ΔSCF), without and with a whole core hole. Its electron leaves the cell, the valence electrons relax, and the atoms and the other core electrons are held. The hole has no spin, and there is no spin–orbit coupling. Such an energy holds a constant of the PAW file, so only its shift is given, from a reference in the same supercell. Our own code aligns each cell with the perfect one by its far atoms' core levels, and takes out the potential of a charged defect's images, as Kumagai and Oba's point charges (Phys. Rev. B 89, 195205) in the crystal's calculated static permittivity. Bader charges are from critic2, with the smooth valence density summed in the whole density's basins, so they can differ from all-electron ones. The warm-ups start from neutral atoms' density, which in a charged cell draws a harmless warning from VASP's mixer (BRMIX).", "definitions": "A positive shift is to a higher binding energy. It's that between two peaks of one sample, with one Fermi level, in the limit of few defects. A defect that moves the Fermi level also moves all the peaks together, which isn't counted. A charged defect's own potential is counted, with no screening by free carriers or by a nearby defect of the other sign. The initial-state part is from the Kohn–Sham core level in the ground state, and the screening part is the rest, which is negative where the electrons screen the hole better than at the reference. The final state is the one that an SCF with a closed shell reached, and there are no satellites, widths or intensities. Few atoms lie beside a dilute defect, so a shift doesn't show that its peak could be seen. A small v is a vacancy.", "lab_check": "This method missed its lab check, whose mark was a mean miss of 25%. On 36 shifts of a host's atom with one or two known bonds changed, r²SCAN's mean miss was 0.63 eV, or 56% of the measured shifts' mean size (59% in HSE06 and 52% in PBEsol). Of the 34 that were measured at 0.3 eV or more, it gave 33 the right sign and 1 almost no shift, but it gave the smaller shift of Si–H in silicon the wrong sign. All are lines of O, C, Si, Ge or As, so no metal's line was checked, and none was measured at a lone defect in a bulk crystal. They are of the same bond at a surface, at an interface or in a film, where its strain, screening and charge differ. Our shift was too large in 13 of the 14 where our defect was charged (mostly O–H), and too small in 15 of the 22 where it was neutral. On 6 shifts between two forms of a guest, mostly in heavily doped or implanted samples, r²SCAN's mean miss was 2.55 eV (89%), with every sign right. Most of that miss is from two shifts in SiO₂ between forms of opposite charge, which it made about 2.5 times too large.", "known_error": "In our tests in r²SCAN, a cell about twice as large moved 35 shifts at 16 charged defects by a mean 0.02 eV (1.5% of their mean size) and at most 0.08, and 12 shifts at 6 neutral ones by a mean 0.04 eV (6%) and at most 0.15, at a deep defect in silicon. A cutoff of 600 eV with harder PAW files for the light elements moved 20 shifts by a mean 0.01 eV (0.7%). Like atoms' core levels in the perfect cells differ by up to 0.04 eV, and mostly by under 0.01, so a shift of under 0.1 eV means little. Searching 61 defects again, with three times the random moves, found a lower state at 7 of their 183 stable charges (4%).", "notes": ["In our tests on a few gas molecules, the frozen core of this PAW file for Si made Si 2p shifts about 10% larger than all-electron ΔSCF's in PySCF with bonds to F or Cl, and about 20% with bonds to O."], "lines": [{"line": "Sc 2p", "atom": "Sc2", "which": "the defect's own Sc", "neighbours_in_r²SCAN": "6 C at 2.07 to 2.70 Å and 3 Si at 2.69 Å", "against": "the line of Sc_Si(-1) in the same crystal", "shift_eV": {"r²SCAN": 0.69, "HSE06": 0.7, "PBEsol": 0.65}, "agreement_between_methods": "The three methods agree on the sign. They span 0.05 eV, or 7% of their mean size.", "parts_in_r²SCAN_eV": {"initial_state": 0.75, "screening": -0.06}, "alignment_and_images_included_in_r²SCAN_eV": 0.69, "reference_sites_in_r²SCAN": [{"neighbours": "4 C at 2.11 to 2.14 Å", "Bader_charge_e": 1.7}]}, {"line": "C 1s", "atom": "C1", "which": "part of the defect itself, on no site of C's own or sharing one", "neighbours_in_r²SCAN": "1 C at 1.26 Å, 1 Si at 1.82 Å and 1 Sc at 2.23 Å", "against": "the mean line of C's sites in the perfect crystal", "shift_eV": {"r²SCAN": 1.53, "HSE06": 1.92, "PBEsol": 1.32}, "agreement_between_methods": "The three methods agree on the sign. They span 0.60 eV, or 38% of their mean size.", "parts_in_r²SCAN_eV": {"initial_state": 2.16, "screening": -0.63}, "alignment_and_images_included_in_r²SCAN_eV": 0.36, "reference_sites_in_r²SCAN": [{"share": 0.5, "neighbours": "4 Si at 1.88 to 1.90 Å", "Bader_charge_e": -2.73, "shift_from_the_mean_eV": -0.03}, {"share": 0.5, "neighbours": "4 Si at 1.89 Å", "Bader_charge_e": -2.73, "shift_from_the_mean_eV": 0.03}]}, {"line": "Si 2p", "atom": "Si9", "which": "of the Si at and around the defect, the one with the largest initial-state shift, which is on or near a site of its own, 2.6 Å from the nearest part of the defect", "neighbours_in_r²SCAN": "4 C at 1.84 to 1.88 Å", "against": "the line of Si on the same kind of site in the perfect crystal", "shift_eV": {"r²SCAN": 0.74, "HSE06": 0.82, "PBEsol": 0.67}, "shift_from_the_mean_line_of_all_its_sites_eV": {"r²SCAN": 0.76, "HSE06": 0.84, "PBEsol": 0.69}, "agreement_between_methods": "The three methods agree on the sign. They span 0.15 eV, or 20% of their mean size.", "parts_in_r²SCAN_eV": {"initial_state": 0.79, "screening": -0.05}, "alignment_and_images_included_in_r²SCAN_eV": 0.34, "reference_sites_in_r²SCAN": [{"share": 0.5, "neighbours": "4 C at 1.88 to 1.89 Å", "Bader_charge_e": 2.74, "shift_from_the_mean_eV": -0.02}, {"is_this_atom's": true, "share": 0.5, "neighbours": "4 C at 1.89 to 1.90 Å", "Bader_charge_e": 2.73, "shift_from_the_mean_eV": 0.02}]}], "structure_in_r²SCAN": {"shape": "One Sc lies 0.64 Å from a 4-fold site of Si, with 6 C at 2.07 to 2.70 Å and 3 Si at 2.69 Å. One C lies 0.76 Å from a 4-fold site of C, with 1 C at 1.26 Å, 1 Si at 1.82 Å and 1 Sc at 2.23 Å. Those two atoms are 2.23 Å apart. Of the host's other atoms, these have drawn apart: Si–C from 1.89 to 2.69 Å. The site of Si that holds Sc is of kind 1 of 2, which has 4 C at 1.88 to 1.89 Å in the perfect crystal. The site of C that holds C and C is of kind 2 of 2, which has 4 Si at 1.89 Å in the perfect crystal.", "largest_force_eV_per_Å": 0.03, "triplet_above_the_closed_shell_at_this_structure_and_k_point_eV": 1.71, "nearest_and_most_shifted_atoms": {"columns": "atom, x, y and z (Å from the defect's middle), and initial-state shift (eV; C 1s, Sc 2p and Si 2p) from its own site in the perfect crystal, or for one of the defect's own atoms from its reference", "rows": ["C1 0.280 0.160 1.068 +2.16", "Sc2 -0.280 -0.159 -1.067 +0.75", "C3 -0.717 -0.415 1.586 +1.91", "Si4 1.568 0.903 2.110 +0.68", "C5 1.517 -1.194 -1.118 -0.45", "C6 -0.276 1.914 -1.118 -0.45", "C7 -2.082 -1.201 -1.091 -0.41", "C8 -0.285 -0.164 -3.446 +1.14", "Si9 -0.351 -2.172 2.146 +0.79", "Si10 -2.055 0.779 2.148 +0.79", "C11 2.917 -0.167 1.454 +0.42", "C12 1.313 2.607 1.455 +0.42", "Si13 -0.282 1.741 -2.968 +0.30", "Si14 -1.937 -1.116 -2.956 +0.35", "Si15 1.365 -1.113 -2.969 +0.31", "Si16 2.870 -0.176 -0.445 +0.15", "C17 1.280 0.736 3.952 +0.64", "Si18 -0.280 -0.164 4.575 +0.64"]}, "references": {"Sc_Si(-1)": "One Sc lies on a 4-fold site of Si, with 4 C at 2.11 to 2.14 Å. The site of Si that holds Sc is of kind 1 of 2, which has 4 C at 1.88 to 1.89 Å in the perfect crystal."}, "primitive_cell_Å": ["3.0779 0.0000 0.0000", "-1.5390 2.6655 0.0000", "0.0000 0.0000 10.0772"], "supercell_matrix": [[0, 4, 0], [2, -1, -1], [-5, -2, 0]], "nearest_image_Å": 12.3}, "run_times": ["r²SCAN relaxation in VASP, with core levels and a triplet's single point, 2 runs (160 to 161 atoms): 446 to 536 s each on 16 vCPUs (AMD EPYC).", "r²SCAN relaxation of the perfect cell in VASP, with core levels and Bader charges (160 atoms): 369 s on 16 vCPUs (AMD EPYC).", "r²SCAN single point in VASP, and its Bader charges in critic2, 3 runs (160 to 161 atoms): 177 to 228 s each on 16 vCPUs (AMD EPYC).", "r²SCAN single points without a core hole and with each, in VASP, from a semilocal warm-up, 4 runs (160 to 161 atoms): 379 to 1,469 s each on 16 vCPUs (AMD EPYC).", "HSE06 single point without a core hole, in VASP, from a semilocal warm-up, 3 runs (160 to 161 atoms): 411 to 721 s each on 16 vCPUs (AMD EPYC).", "HSE06 single point with a core hole, in VASP, from a semilocal warm-up, 8 runs (160 to 161 atoms): 397 to 755 s each on 16 vCPUs (AMD EPYC).", "PBEsol single points without a core hole and with each, in VASP, from a semilocal warm-up, 4 runs (160 to 161 atoms): 191 to 394 s each on 16 vCPUs (AMD EPYC).", "PBEsol single point without a core hole, in VASP, from a semilocal warm-up (160 atoms): 72 s on 16 vCPUs (AMD EPYC)."]}